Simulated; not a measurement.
{"formula": "CaIn2TiO6", "space_group": "R3", "property": "piezoelectric response", "method": {"name": "r²SCAN, from the Berry phases and stresses of strained cells, the Born charges and the vibrations at Γ, at 0 K", "program": "dft", "known_error": "In our tests of r²SCAN on three crystals like wurtzite, d₃₃ was 2 to 20% from the measured one, and a soft crystal's coefficients, or those whose electrons' and atoms' parts largely cancel, can be much further off."}, "notes": ["The coefficients are the independent ones of one domain, in Voigt's notation, with x along a and y in the plane of a and b. e is for a held strain, and d for a free crystal. Both change sign in the inverted crystal.", "The remaining notes are on the crystal's structure and ground state.", "In a wide-gap oxide of Ti, V, Nb, Ta, Mo or W, the gap in r²SCAN is typically 0 to 15% below the measured edge of absorption, by our tests."], "caution": "Some of these results are doubtful; see the notes after them.", "values": {"largest_longitudinal_e_C_per_m2": 0.91, "largest_longitudinal_d_pC_per_N": 6.3, "largest_shear_d_pC_per_N": 13.4, "size_of_hydrostatic_d_pC_per_N": 2.2, "largest_longitudinal_g_mV_m_per_N": 39.5, "largest_thickness_coupling_k2_percent": 1.9, "largest_shear_thickness_coupling_k2_percent": 5.9, "largest_clamped_film_e31f_C_per_m2": 1.15, "largest_harvesting_figure_GPa": 8.7, "e_C_per_m2": {"e11": -0.65, "e14": 0.38, "e15": -0.45, "e22": -0.1, "e31": -0.21, "e33": -0.53}, "d_pC_per_N": {"d11": -5.0, "d14": 8.5, "d15": -5.9, "d22": -1.9, "d31": 0.1, "d33": -2.5}, "elastic_constants_GPa": {"C11": 279, "C12": 148, "C13": 106, "C33": 223, "C44": 61.1, "C14": 9.3, "C15": 12.0}}, "structure": {"cell": {"a": 5.449, "c": 14.524}, "sites": [["Ca", "3a", 0, 0, 0], ["In", "3a", 0, 0, 0.2178], ["In", "3a", 0, 0, 0.7209], ["Ti", "3a", 0, 0, 0.5118], ["O", "9b", 0.0282, 0.338, 0.1181], ["O", "9b", 0.0676, 0.6858, 0.2745]], "relaxed_in": "r²SCAN", "starting_structure": "a calculated one from the Alexandria database"}, "ground_state": {"method": "r²SCAN", "program": "dft", "energy_above_hull_meV_per_atom": 95, "magnetic_order": "none"}, "notes_on_the_results": {"notes": ["The longitudinal e is largest in size along (x, y, z) = (−0.41, 0.80, 0.44), at −0.91 C/m². Of that, −0.12 comes from the electrons with the atoms held, and −0.79 from the atoms' shifts.", "A plate's most nearly longitudinal thickness vibration has a coupling k² of up to 1.9%, with the plate's normal along (x, y, z) = (−0.38, 0.79, 0.47). Along it, the static permittivity with the cell held is 16.8, and the stiffness against stretching is 271 GPa. A shear thickness vibration's k² is up to 5.9%, with the normal along (x, y, z) = (0.87, 0.45, 0.18). Its motion is along (x, y, z) = (−0.23, 0.75, −0.62), with an e of 0.81 C/m² in size and a stiffness at zero field of 69.6 GPa. The static permittivity along that normal is 16.7.", "In a film that its substrate holds in the plane, the transverse coefficient e₃₁,f, which is the charge on its faces for a stretch in the plane, is up to 1.15 C/m² in size, with the film's normal along (x, y, z) = (−0.41, 0.88, 0.26). With that normal, e₃₁,f is +1.15 C/m² for a stretch along (x, y, z) = (0.76, 0.48, −0.44), against +0.18 for one across that. Of the +1.15, +0.30 comes from the electrons with the atoms held, and +0.85 from the atoms' shifts. The harvesting figure e₃₁,f²/ε is up to 8.7 GPa, with the normal along (x, y, z) = (−0.40, 0.88, 0.26), where the film's relative permittivity is 17.2.", "In size, the largest longitudinal d is 6.3 pC/N, along (x, y, z) = (−0.37, 0.87, 0.31). The largest voltage coefficient g of a plate with electrodes on its faces, which is d over the free crystal's permittivity, both along its normal, is 39.5 mV m/N, along (x, y, z) = (−0.37, 0.87, 0.32). The largest shear coefficient of any cut is 13.4 pC/N in size, with the field along (x, y, z) = (0.87, 0.41, 0.27), and the shear in a plane that contains the field. The hydrostatic coefficient, which is the polarisation that an equal pressure on all sides gives, is 2.2 pC/N in size. For a field along the polar axis, in whichever sense gives the larger result, the least of the three principal strain coefficients is −0.1 pC/N. That is no further from zero than its error of 0.8 pC/N, so its sign isn't settled."]}, "run_times": {"this_property": ["r²SCAN DFPT Γ-point phonons, permittivity and Born charges with their ground state (10 atoms, 98 k-points, further k-points of its own for the field's response): 28 s on 16 vCPUs (Intel Xeon).", "r²SCAN single point with Berry-phase polarisation, 5 runs (10 atoms, 5×5×5 k-mesh): 16 to 36 s each on 4 vCPUs (Intel Xeon), summing to 2.5 min.", "Together these used 17 vCPU-minutes."]}}